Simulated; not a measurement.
{"formula": "VPO4", "space_group": "Cmcm", "property": "dielectric response", "method": {"name": "PBEsol+U (U = 2.4 eV on V) perturbation theory, at 0 K, in its magnetic order", "program": "dft", "known_error": "In our tests of PBEsol on magnetic insulators, nearly all with a U, the electronic permittivity was typically 17% above the measured one (17 crystals, whose mean errors ran from 5 to 40%), and the static one typically 15% off, mostly too high, and at worst by about 43% (19, many measured at room temperature)."}, "notes": ["The indices and the reflectance, at normal incidence, hold well below the gap and above the vibrations, and the polarisability is by Clausius and Mossotti's relation. A single permittivity is a mean over directions, and the single index and the reflectance follow from the mean electronic permittivity. The principal indices are listed lowest first, and the birefringence is their spread.", "Tensors have x along a and y in the plane of a and b, and a Born tensor is that of the atom at its site's listed position, with a row for each direction of the field. An element's sites are numbered in the structure's order.", "The listed frequencies are harmonic, at Γ and transverse, with each degenerate set given once. Stability away from Γ wasn't calculated.", "The remaining notes are on the crystal's structure and ground state.", "In our tests on oxides, the gap in r²SCAN with a U missed measured ones by 0.5 eV on average, and was about as often too wide as too narrow.", "r²SCAN+U can choose the wrong magnetic order, or give one to a crystal that really has none."], "values": {"static_permittivity": 9.03, "electronic_permittivity": 4.07, "ionic_permittivity": 4.95, "refractive_index": 2.02, "principal_refractive_indices": [1.926, 1.994, 2.13], "birefringence": 0.204, "reflectance_below_the_gap": 0.114, "electronic_polarisability_Å3_per_formula_unit": 7.77, "static_permittivity_tensor": [[9.39, 0, 0], [0, 9.89, 0], [0, 0, 7.81]], "electronic_permittivity_tensor": [[3.71, 0, 0], [0, 4.54, 0], [0, 0, 3.98]], "born_charges_e": [{"site": "V", "mean": 3.61, "tensor": [[2.95, 0, 0], [0, 4.35, -0.54], [0, 0.85, 3.54]]}, {"site": "P", "mean": 4.3, "tensor": [[4.64, 0, 0], [0, 4.63, 0], [0, 0, 3.63]]}, {"site": "O1", "mean": -1.92, "tensor": [[-1.13, 0, 0], [0, -2.88, -0.95], [0, -1.06, -1.77]]}, {"site": "O2", "mean": -2.03, "tensor": [[-2.66, -0.91, 0], [-1.11, -1.61, 0], [0, 0, -1.82]]}], "infrared_active_frequencies_cm-1": [199, 205, 278, 319, 337, 400, 432, 499, 524, 529, 647, 893, 908, 1003, 1027], "permittivity_that_each_adds": [0.03, 0.48, 0.26, 0.4, 0.91, 0.13, 0.67, 0.8, 0.01, 0.02, 0.1, 0.48, 0.13, 0.31, 0.22], "other_optical_frequencies_cm-1": [190, 215, 216, 245, 270, 290, 294, 431, 451, 453, 465, 523, 529, 658, 862, 924, 1010, 1112], "highest_polar_longitudinal_frequency_cm-1": 1143}, "structure": {"cell": {"a": 5.25, "b": 7.81, "c": 6.294}, "sites": [["V", "4a", 0, 0, 0], ["P", "4c", 0, 0.3505, 0.25], ["O", "8f", 0, 0.2439, 0.0482], ["O", "8g", 0.2432, 0.4659, 0.25]], "relaxed_in": "r²SCAN+U (U = 1 eV on V)", "starting_structure": "a measured one from the Crystallography Open Database"}, "ground_state": {"method": "r²SCAN+U", "program": "dft", "energy_above_hull_meV_per_atom": 0, "magnetic_order": "antiferromagnetic"}, "notes_on_the_results": {"notes": ["Perturbation theory here doesn't take r²SCAN+U with spin, so the crystal was relaxed again in PBEsol+U, with a U of 2.4 eV on V. These results are for that crystal, and the structure that is given is the one from which it began. The new cell is 0.3% smaller, and its gap on the k-mesh is 1.50 eV.", "Of the 4.95 that the ions add to the mean permittivity, 0.91 comes from the vibration at 337 cm⁻¹ (kinetic energy 59% O and 41% V), 0.80 from that at 499 cm⁻¹ (78% O and 22% V) and 0.67 from that at 432 cm⁻¹ (63% O and 37% V). The lowest vibration that adds 0.1 or more is at 205 cm⁻¹ (86% O and 14% V), and adds 0.48. The polar vibrations' mean frequency, weighted by what each adds and taken over inverse squares, is 370 cm⁻¹.", "The lowest optical vibration's kinetic energy is 67% O and 33% P, and the highest one's 58% O and 42% P.", "The structure's symmetry forbids piezoelectricity."]}, "run_times": {"this_property": ["PBEsol+U single point, 4 runs (24 atoms, spin-polarised): from 7 s to 18 s (both of those: 36 k-points) on 4 vCPUs, summing to 39 s.", "PBEsol+U single point (24 atoms, 144 k-points, spin-polarised): 14 s on 16 vCPUs (Intel Xeon).", "PBEsol+U search for the lowest filling of the orbitals, 2 runs (24 atoms, 12 k-points, spin-polarised, light settings): 5 to 20 s each on 4 vCPUs (Intel Xeon).", "PBEsol+U relaxation (24 atoms, 36 k-points, spin-polarised, 6 steps): 15 s on 16 vCPUs (AMD EPYC).", "PBEsol+U single point with band energies, 3 runs (24 atoms, 144 k-points, spin-polarised): from 15 s (bands at 11 k-points) to 25 s (bands at 73 k-points) on 16 vCPUs (Intel Xeon), summing to 63 s.", "PBEsol+U DFPT Γ-point phonons, permittivity and Born charges with their ground state (24 atoms, 72 k-points, 288-point k-mesh for the field's response in a reduced basis, spin-polarised): 13 min on 16 vCPUs (AMD EPYC).", "Together these used 3.9 vCPU-hours."]}}